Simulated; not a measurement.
{"formula": "PrUO4", "space_group": "R-3m", "property": "magnetic ground state among collinear orders", "method": {"name": "r²SCAN+U (U = 1 eV on uranium)", "program": "our DFT code", "known_error": "On oxides and halides of Ce and uranium we have tested it on only two measured magnets, which are too few to give its error."}, "notes": ["The moments are spins alone, and a site's is that within a sphere whose radius is about 0.4 of its atom's shortest bond.", "A label such as O2 counts that element's sites, in the structure's order.", "Pr is calculated as trivalent, with its 4f electrons held in the core, so their moment and levels are left out. Its PAW file is pslibrary's, regenerated with an added f projector that was set by agreement with VASP.", "Pr's filled 4f level can really lie above the anions' bands, and narrow the gap greatly.", "The moments on uranium are the spins alone, without the orbital moment, which opposes the spin and is usually as large or larger. The real moments on uranium, and their order, may be quite different, or they may vanish.", "The ground state's band edges weren't searched for again with spin–orbit coupling, so its gap with that may be too wide. VASP's runs for spin–orbit coupling didn't start from the ground state's filling of the orbitals, and with a U they may have ended in others.", "In our tests on UO₂, CeO₂ and CeF₃, the gap in r²SCAN+U was about 1 to 3 eV too narrow (against the measured gaps in Chen and Kaltsoyannis, J. Phys. Chem. C 126, 11426, 2022; Lukens et al., Chemical Science, 2023; and Itoh et al., Journal of Luminescence, 2009).", "With spin–orbit coupling a gap in r²SCAN+U is usually too narrow, so it needn't be nearer the real one than the gap without.", "The ground state's values with spin–orbit coupling are our DFT code's without it, plus the changes that VASP finds in r²SCAN+U, since our DFT code can't add it with our PAW files that hold 4f electrons in the core.", "The nearest spins form triangles, whose three spins can't all be opposed. So a non-collinear order, which this search leaves out, may be lower."], "caution": "Some of these results are doubtful; see the notes after them.", "values": {"magnetic_order_without_4f_moments": "antiferromagnetic", "kind_of_order_is_decided_in_this_method": true, "net_moment_without_4f_moments_μB_per_formula_unit": 0.0, "site_moments_without_4f_moments_μB": {"U": [0.87, -0.87], "O2": [0.03, -0.03]}, "with_spin_orbit": {"sizes_of_spin_moments_without_4f_moments_μB": {"U": 0.85}}, "without_it_on_the_same_k_points": {"sizes_of_spin_moments_without_4f_moments_μB": {"U": 0.89}}, "list_of_orders": [{"order": "the ground state's order (spins opposed in half of the U–U pairs at 3.90 Å, 1/3 at 6.59 Å and all at 6.69 Å)", "energy_meV_per_magnetic_atom": -4.4}, {"order": "spins opposed in half of the U–U pairs at 3.90 Å, 2/3 at 6.59 Å and all at 6.69 Å", "energy_meV_per_magnetic_atom": -4.4}, {"order": "spins opposed in half of the U–U pairs at 3.90 Å, 2/3 at 6.59 Å and none at 6.69 Å", "energy_meV_per_magnetic_atom": -4.3}, {"order": "spins opposed in none of the U–U pairs at 3.90 Å, all at 6.59 Å and none at 6.69 Å", "energy_meV_per_magnetic_atom": 0.0}, {"order": "parallel spins", "energy_meV_per_magnetic_atom": 0}, {"order": "spins opposed in all of the U–U pairs at 3.90 Å, 1/3 at 6.59 Å and none at 6.69 Å", "energy_meV_per_magnetic_atom": 1.1}]}, "structure": {"cell": {"a": 3.938, "c": 18.55}, "sites": [["Pr", "3a", 0, 0, 0], ["U", "3b", 0, 0, 0.5], ["O", "6c", 0, 0, 0.1348], ["O", "6c", 0, 0, 0.385]], "relaxed_in": "r²SCAN+U (U = 1 eV on uranium)", "starting_structure": "a calculated one from the Alexandria database"}, "ground_state": {"method": "r²SCAN+U", "program": "our DFT code", "energy_above_hull_meV_per_atom": 0}, "notes_on_the_results": {"notes": ["The values with spin–orbit coupling rest on a further run, with no atom moved and the spins started along c. All the others leave it out. That run, and the one without it on the same k-points, are VASP's in r²SCAN+U, since our DFT code can't add it with our PAW files that hold 4f electrons in the core. VASP's hold them there too. A small change in an actinide's spin doesn't show that the coupling matters little.", "By their coarse meshes of k-points, the list's energies can be several meV off.", "Learned potentials relaxed some other structures of this formula and put them higher, and DFT didn't calculate them, so one may still be lower.", "Spins are opposed in 2/3 of the U–U pairs at 3.94 Å. The spins form alternating (101) layers, 3.4 Å apart.", "This is the lowest state found from eight collinear starts. The list's distances and energies, per U, are from rougher runs with fewer k-points, on the structure relaxed from parallel spins. With the two compared states relaxed and with the full k-points, this state lies 4.4 meV per U below parallel spins. The list leaves out further states, from +1.1 up.", "An order of the f orbitals strains the crystal by up to 2.1% and shifts atoms by up to 0.03 Å, which is averaged out in the structure that is given. Before that averaging, U has 8 O (2 at 2.13, 2 at 2.28 and 4 at 2.38 Å).", "The electrons with a U may settle in several states, and this is the lowest that a search found in this cell. The orbitals with a U have less symmetry than the starting structure, and the atoms were free to follow. An order of f orbitals can distort a crystal far more here than it really does."]}}